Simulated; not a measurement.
{"series": "Core levels after a step on hydroxylated β-Ga₂O₃(010), with 5.8 terminal OH and 5.8 bridging OH per nm²: a precursor of Al binds at O–H and loses Me as CH₄", "what_changes": "the rest of the precursor", "about": "These values are gathered from the members' own records, and the series may have further members that aren't given here. A pair of members is compared in the methods that have both. The methods disagree on it if two put it in opposite orders, each by more than any stated margin, and it's otherwise too close to tell if one is within that margin. Signs are counted likewise. A percentage is null where the mean size is within the margin. Agreement between methods doesn't show that they're right.", "quantities": [{"quantity": "Al 2p3/2 binding energy from the clean face's vacuum level, in eV", "methods_and_checks": ["Plane-wave PAW DFT in VASP 6.6.1, as the difference of total energies with and without a core hole, corrected on a surface for the hole's periodic images. Each functional takes the same structure, which r²SCAN+rVV10 in our DFT code relaxed, mostly from a learned potential's proposal. Each element's binding energies are tied to one measured line, so the functionals' agreement on their size shows little, and it's their changes between members that test them. The runs have a frozen core, and on our test molecules r²SCAN's 2p shifts of Al, Si, P and S were on average 6 to 7% larger than all-electron PySCF's, by up to 0.6 eV, and some metals' were off by as large a share or more. A small shift whose initial- and final-state parts nearly cancel can be off by a larger one. A member with unlike atoms of an element gives the sort that its note names. Unless the quantity names an element, that atom can be of another element from one member to the next, as the one that binds comes first. Outside metals each face has its own zero, its vacuum level, so a change of binding energy between faces includes that of their potentials, and spectra wouldn't show it as it stands. Members can differ in their site and coverage, and their own records have the known errors."], "members": [{"member": "AlMe₂(OiPr) monomer", "note": "2p3/2 of Al in C4H10AlO, bonded to O and C, and to 3 O of the surface; its sort is unchecked against measurements", "r²SCAN": 78.94, "HSE06": 78.92, "PBEsol": 78.73}, {"member": "AlMe₃ monomer", "note": "2p3/2 of Al in C2H6Al, bonded to 2 C, and to 3 O of the surface; its sort is unchecked against measurements", "r²SCAN": 77.68, "HSE06": 77.64, "PBEsol": 77.51}], "agreement": {"margin": 0.1, "all methods": {"on_each_member's_sign": {"agree": 2, "disagree": 0}, "on_each_pair's_order": {"agree": 1, "disagree": 0}}, "HSE06 against r²SCAN": {"on_each_member's_sign": {"agree": 2, "disagree": 0}, "on_each_pair's_order": {"agree": 1, "disagree": 0}, "mean_difference": -0.03, "mean_absolute_difference_as_percent_of_the_mean_size": 0.0, "mean_absolute_difference_in_changes_between_members_as_percent_of_their_mean_size": 1.6}, "PBEsol against r²SCAN": {"on_each_member's_sign": {"agree": 2, "disagree": 0}, "on_each_pair's_order": {"agree": 1, "disagree": 0}, "mean_difference": -0.19, "mean_absolute_difference_as_percent_of_the_mean_size": 0.2, "mean_absolute_difference_in_changes_between_members_as_percent_of_their_mean_size": 3.2}}}, {"quantity": "C 1s binding energy from the clean face's vacuum level, in eV", "methods_and_checks": ["Plane-wave PAW DFT in VASP 6.6.1, as the difference of total energies with and without a core hole, corrected on a surface for the hole's periodic images. Each functional takes the same structure, which r²SCAN+rVV10 in our DFT code relaxed, mostly from a learned potential's proposal. Each element's binding energies are tied to one measured line, so the functionals' agreement on their size shows little, and it's their changes between members that test them. The runs have a frozen core, and on our test molecules r²SCAN's 2p shifts of Al, Si, P and S were on average 6 to 7% larger than all-electron PySCF's, by up to 0.6 eV, and some metals' were off by as large a share or more. A small shift whose initial- and final-state parts nearly cancel can be off by a larger one. A member with unlike atoms of an element gives the sort that its note names. Unless the quantity names an element, that atom can be of another element from one member to the next, as the one that binds comes first. Outside metals each face has its own zero, its vacuum level, so a change of binding energy between faces includes that of their potentials, and spectra wouldn't show it as it stands. Members can differ in their site and coverage, and their own records have the known errors."], "members": [{"member": "AlMe₂(OiPr) monomer", "note": "1s of C in C4H10AlO, bonded to H, O and 2 C; its sort is unchecked against measurements", "r²SCAN": 291.39, "HSE06": 291.47, "PBEsol": 291.36}, {"member": "AlMe₃ monomer", "note": "1s of C in C2H6Al, bonded to 3 H and Al; the mean of 1 at 287.64 and 1 at 287.91 in r²SCAN; its sort is unchecked against measurements", "r²SCAN": 287.77, "HSE06": 287.83, "PBEsol": 287.83}], "agreement": {"margin": 0.1, "all methods": {"on_each_member's_sign": {"agree": 2, "disagree": 0}, "on_each_pair's_order": {"agree": 1, "disagree": 0}}, "HSE06 against r²SCAN": {"on_each_member's_sign": {"agree": 2, "disagree": 0}, "on_each_pair's_order": {"agree": 1, "disagree": 0}, "mean_difference": 0.07, "mean_absolute_difference_as_percent_of_the_mean_size": 0.0, "mean_absolute_difference_in_changes_between_members_as_percent_of_their_mean_size": 0.6}, "PBEsol against r²SCAN": {"on_each_member's_sign": {"agree": 2, "disagree": 0}, "on_each_pair's_order": {"agree": 1, "disagree": 0}, "mean_difference": 0.015, "mean_absolute_difference_as_percent_of_the_mean_size": 0.0, "mean_absolute_difference_in_changes_between_members_as_percent_of_their_mean_size": 2.5}}}, {"quantity": "shift from the substrate's own line, of a surface atom that the species has changed, in eV", "methods_and_checks": ["Plane-wave PAW DFT in VASP 6.6.1, as the difference of total energies with and without a core hole, corrected on a surface for the hole's periodic images. Each functional takes the same structure, which r²SCAN+rVV10 in our DFT code relaxed, mostly from a learned potential's proposal. Each element's binding energies are tied to one measured line, so the functionals' agreement on their size shows little, and it's their changes between members that test them. The runs have a frozen core, and on our test molecules r²SCAN's 2p shifts of Al, Si, P and S were on average 6 to 7% larger than all-electron PySCF's, by up to 0.6 eV, and some metals' were off by as large a share or more. A small shift whose initial- and final-state parts nearly cancel can be off by a larger one. A member with unlike atoms of an element gives the sort that its note names. Unless the quantity names an element, that atom can be of another element from one member to the next, as the one that binds comes first. Outside metals each face has its own zero, its vacuum level, so a change of binding energy between faces includes that of their potentials, and spectra wouldn't show it as it stands. Members can differ in their site and coverage, and their own records have the known errors."], "members": [{"member": "AlMe₂(OiPr) monomer", "note": "1s of surface O bonded to 2 Ga, and to Al of the species; its sort is unchecked against measurements", "r²SCAN": -0.07, "HSE06": -0.09, "PBEsol": -0.05}, {"member": "AlMe₃ monomer", "note": "1s of surface O bonded to 2 Ga, and to Al of the species; its sort is unchecked against measurements", "r²SCAN": -0.36, "HSE06": -0.39, "PBEsol": -0.34}], "agreement": {"margin": 0.1, "all methods": {"on_each_member's_sign": {"agree": 1, "disagree": 0, "too_close_to_tell": 1}, "on_each_pair's_order": {"agree": 1, "disagree": 0}}, "HSE06 against r²SCAN": {"on_each_member's_sign": {"agree": 1, "disagree": 0, "too_close_to_tell": 1}, "on_each_pair's_order": {"agree": 1, "disagree": 0}, "mean_difference": -0.025, "mean_absolute_difference_as_percent_of_the_mean_size": 11.6, "mean_absolute_difference_in_changes_between_members_as_percent_of_their_mean_size": 3.4}, "PBEsol against r²SCAN": {"on_each_member's_sign": {"agree": 1, "disagree": 0, "too_close_to_tell": 1}, "on_each_pair's_order": {"agree": 1, "disagree": 0}, "mean_difference": 0.02, "mean_absolute_difference_as_percent_of_the_mean_size": 9.3, "mean_absolute_difference_in_changes_between_members_as_percent_of_their_mean_size": 0.0}}}]}